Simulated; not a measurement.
{"fragment": "CHCHCO", "formula": "C3H2O", "face": "Co(0001)", "about": "Part of a network of reactions for the thermal atomic layer deposition of Co on itself. The slab was cut from the crystal at rev-vdW-DF2's lattice (a = 2.478, c = 4.003 Å), and is 6.0 Å thick, with its lowest 50% of atoms held. It's a magnet in rev-vdW-DF2, with up to 1.7 μB on an atom, and the learned potentials that proposed its structures take no spin. In rev-vdW-DF2's tests of this slab with Cl, CO and an adatom, a finer k-mesh than the energies' moved an energy of adsorption by up to 0.02 eV (1.2%), a wider cell (where the site was the same) by 0.01 eV (0.7%), and more held layers by 0.02 eV (0.9%), where the percentages are of those energies' mean size. r²SCAN+rVV10 makes the clean slab a stronger magnet than rev-vdW-DF2 does (1.80 μB an atom against 1.67), and can stand apart on it: counted from CH₄ and H₂, it puts a C atom 0.67 eV higher, against at most 0.13 on the pure metals without spin.", "method": "Plane-wave PAW DFT. rev-vdW-DF2 made the structures and vibrations, from starts that learned potentials proposed, and r²SCAN+rVV10, optB88-vdW and RPBE are single points on those structures. optB88-vdW is close kin to rev-vdW-DF2, so their agreement shows little, and RPBE has no dispersion, so it binds large fragments too weakly. A star marks what is adsorbed. Each fragment is alone in its cell on a clean face, where a film that grows is crowded and rough. Energies are electronic, with no zero-point energy unless they say so. The slab is Co64, with its lowest 32 atoms held, in a cell of 0.85 nm² by 22.5 Å, with a dipole correction. Its k-mesh is 2×2 shifted for structures and 3×3 shifted for energies, which are extrapolated from a Gaussian smearing of 0.2 eV. Each energy had a search for lower electronic states. rev-vdW-DF2's also tested for a magnet, and the other methods have spin only where it found one. Free molecules and solids were relaxed in rev-vdW-DF2 too, in cells and meshes of their own, and each method has one cutoff for them and the slab. Atoms count as bonded within 1.22 times the sum of their covalent radii plus 0.1 Å, and hollows of different stacking aren't told apart. Wavenumbers are with the slab held still, so by the reduced mass the stretch of a bond to one of its atoms is too low, by up to about half where that atom is much the lighter.", "search": "The learned potential PET-MAD relaxed 112 starts, which were made by docking it at random sites. It then tried 64 changes to the lowest. Another learned potential relaxed 144 more starts. DFT relaxed 5 of the proposed structures.", "known_errors": ["Against 9 binding energies of H, O and small molecules on Ru, Rh and Ir, derived from measurements, the mean absolute error was 0.33 eV (29% of the mean size) in rev-vdW-DF2, 0.49 (43%) in r²SCAN+rVV10, 0.33 (29%) in optB88-vdW and 0.29 (25%) in RPBE. In rev-vdW-DF2, all of them were too strong. RPBE's error is mostly that of NH₃ and two alkanes, which it binds too weakly or not at all. In rev-vdW-DF2, 7 differences between them of over 0.2 eV (0.61 on average) were 25% off, and 100% had the right sign. So rev-vdW-DF2 missed our pass mark (0.2 eV and 25%, with differences under 50% off and 85% right in sign). Trends between faces are barely tested. No measured case had a halogen, a precursor or a large ligand, or was on Mo or a compound.", "A random 75 early fragments were searched again, about three times as hard and from another seed. In rev-vdW-DF2 that found a state over 0.1 eV lower (3% of a mean formation energy) in 6 of them, by at most 0.8 eV. The larger ones among them had had about 50 to 65 starts on PET-MAD, where later ones have 112."], "first_starts_that_became_something_else_on_PET-MAD": {"CHCCO* + H*": 2, "C2H2* + CO*": 1, "CCHCHO*": 1, "cyclo[CCHCHO]*": 1}, "formation_energy_eV": {"reaction": "3 CH4(g) + H2O(g) → CHCHCO* + 6 H2(g)", "rev-vdW-DF2": 3.52, "r²SCAN+rVV10": 4.15, "optB88-vdW": 3.56, "RPBE": 5.06, "range": "1.54 eV, 38% of their mean size (0.63 eV without RPBE)", "signs": "agree"}, "in_rev-vdW-DF2": {"bonded": "C to 3 Co (×2); C to 1 Co; O to 1 Co", "bonds_to_the_slab_Å": {"C1–Co(s)": [1.93, 2.07, 2.07], "C3–Co(s)": [2.13], "C5–Co(s)": [1.91, 2.16, 2.22], "O6–Co(s)": [1.99]}, "own_bonds_Å": {"C1–H2": 1.12, "C1–C3": 1.42, "C3–H4": 1.1, "C3–C5": 1.44, "C5–O6": 1.3}, "bader_charge_e": -1.01, "bader_charges_e": {"C1": -0.42, "H2": 0.04, "C3": -0.07, "H4": 0.07, "C5": 0.42, "O6": -1.04}, "work_function_eV": {"clean": 5.21, "with_it": 4.96}, "d_band_centre_of_the_bonded_atoms_when_clean_eV": -1.39, "moment_of_the_cell_μB": {"clean": 106.89, "with_it": 104.74}, "largest_move_of_a_slab_atom_Å": 0.1, "wavenumbers_cm-1": "137 169 234 295 316 385 415 486 588 711 849 975 1104 1198 1279 1337 2724 3009", "poses_and_their_eV_above_it_on_the_structures_mesh": [["C to 3 Co (×2); C to 1 Co; O to 1 Co", 0.0], ["C to 3 Co (×2); C to 1 Co; O to 1 Co", 0.02], ["C to 3 Co (×2); C to 1 Co; O to 1 Co", 0.05], ["C to 3 Co (×2); C to 2 Co; O to 1 Co", 0.36]], "structure_Å": "C1 0.00 0.00 1.45; H2 -0.79 -0.60 1.98; C3 0.34 1.20 2.11; H4 -0.19 1.56 3.00; C5 1.35 2.05 1.52; O6 1.60 3.25 1.95; Co(s) -1.37 -0.63 0.03; Co(s) 1.15 -0.68 0.05; Co(s) -0.18 1.54 0.08; Co(s) 2.39 1.48 0.02; Co(s) 1.14 3.72 0.07"}, "run_times": ["a search for a fragment's poses with the learned potential PET-MAD (70 atoms): 375 s on 16 vCPUs (Intel Xeon).", "relaxations with a learned potential, and not DFT (70 atoms): 20 s on one shared H100.", "rev-vdW-DF2 relaxation of a slab, 6 runs (64 to 70 atoms): 82 to 388 s each on 16 vCPUs (AMD EPYC, Intel Xeon).", "rev-vdW-DF2 single point on a slab, with a search for lower electronic states, 3 runs (64 to 70 atoms): 138 to 294 s each on 16 vCPUs (AMD EPYC, Intel Xeon).", "r²SCAN+rVV10 single point on a slab, with a search for lower electronic states, 2 runs (64 to 70 atoms): 241 to 350 s each on 16 vCPUs (AMD EPYC).", "optB88-vdW single point on a slab, with a search for lower electronic states, 2 runs (64 to 70 atoms): 140 to 277 s each on 16 vCPUs (AMD EPYC, Intel Xeon).", "RPBE single point on a slab, with a search for lower electronic states, 2 runs (64 to 70 atoms): 124 to 134 s each on 16 vCPUs (AMD EPYC).", "rev-vdW-DF2 force constants of an adsorbate by finite differences in the DFT code (70 atoms): 983 s on 16 vCPUs (AMD EPYC)."]}